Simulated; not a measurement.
{"material": "amorphous C₅₁H₂₀Si₁₆N₁₃ at 2.572 g/cm³", "nominal_atomic_percent": {"C": 51.0, "H": 20.0, "N": 13.0, "Si": 16.0}, "how_its_cells_were_made": "Learned potentials (NEPs) cooled 6 melts of about 115 atoms (starting temperature 4000 K) at 8.8 to 35 K/ps, at the stated density. Of several coolings of each, the amorphous one of lowest energy was annealed by the learned potential PET-MAD. The amorphous ones were 6 from NEP89. VASP, in r²SCAN+rVV10 without spin, then relaxed each glass's atoms at 0 K. Springs hindered gas molecules from forming while it was hot. The density is an input. So fast a quench leaves far more dangling bonds than a real film has, and the composition may really crystallise or unmix.", "caution": "Some of these results are doubtful; see the notes after them.", "cells": 6, "density": {"method": "It's an input.", "g_per_cm3": 2.57}, "pressure": {"method": "The static pressure at that density, in r²SCAN+rVV10 by our DFT code.", "known_error": "It was within 1.5 GPa of VASP's in 19 films. It depends on the quench, and isn't a prediction of a deposited film's stress.", "gpa": 7.5}, "thermal_conductivity": {"method": "Calculated by the harmonic theory of Allen and Feldman, in r²SCAN+rVV10 without spin, by our plane-wave PAW DFT code. That relaxed each cell's atoms again at its volume, to 0.003 eV/Å, and found its force constants by perturbation theory, at 500 eV and the k-point (¼, ¼, ¼). They were interpolated to 4×4×4 wavevectors, with the long-ranged forces of the Born charges. Those forces are left out in cells 1, 2, 3, 4 and 6, where the filled and empty levels at that k-point, which may be a defect's, lie within 0.5 eV, and the levels there are smeared by 0.05 eV. A mode's diffusivity sums its couplings to the others by the heat flux, and we gave that sum's delta function a Gaussian's standard deviation of 2.2 to 2.4 meV, which is four spacings of the lower half of the modes. The modes have Bose–Einstein statistics, and the structure is frozen at every temperature. Anharmonicity, the long free paths of sound waves, any electrons' heat and a film's interfaces are left out.", "known_error": "It failed its check, and can read far too low. For 17 films of silicon nitride, silicon and carbon at room temperature, it gave a median 0.7 of the measured value, and 0.4 to 1.0 for eight in ten. It told them apart no better than one constant does. Hydrogenated silicon came out at a third of the measured value, and a bulk diamond-like carbon at under a tenth. Three carbon films read 0.8 to 1.5 at room temperature, and 0.4 to 0.9 at 100 K.", "numerical_tests": "In tests on ten networks' cells, more k-points moved the value at 300 K by 1% or less, and the Born charges' forces by up to 3%. Twice the atoms raised silicon's by 11%. VASP's force constants, with our own sum, agreed within about 1% in one cell.", "cautions": ["Some of these results are doubtful; see the notes after them."], "at_300_k_w_per_m_k": 1.28, "its_standard_error_over_the_cells": 0.02, "by_cell_at_300_k_w_per_m_k": {"1": 1.25, "2": 1.38, "3": 1.24, "4": 1.3, "5": 1.24, "6": 1.27}, "thermal_diffusivity_at_300_k_mm2_per_s": 0.64, "by_temperature_w_per_m_k": {"100 K": 0.435, "150 K": 0.72, "200 K": 0.954, "250 K": 1.14, "300 K": 1.28, "400 K": 1.47, "500 K": 1.6, "600 K": 1.67}, "notes_on_the_results": {"cautions": ["In every cell, halving or doubling the Gaussian changes the value at 100 K by 15 to 23%."]}}, "minimum_thermal_conductivity": {"method": "Cahill and Pohl's formula, for comparison, with the speeds of sound from Voigt's averages of VASP's r²SCAN+rVV10 elastic constants. For those a learned potential proposed how the ions follow a strain.", "known_error": "For 17 films, the value at 300 K was a median 0.75 of the measured one, and 0.55 to 1.5 for eight in ten. It told them apart no better than one constant does.", "longitudinal_and_transverse_speeds_km_per_s": [10.6, 6.02], "at_300_k_w_per_m_k": 1.8, "at_high_temperature_w_per_m_k": 3.1}, "thermodynamics": {"method": "Our harmonic sums over the same r²SCAN+rVV10 modes of our DFT code, at constant volume.", "known_error": "They weren't checked against measurements. They leave out anharmonicity, expansion, the glass transition and the configurational entropy.", "heat_capacity_j_per_g_k": {"100 K": 0.155, "150 K": 0.312, "200 K": 0.474, "250 K": 0.631, "300 K": 0.777, "400 K": 1.03, "500 K": 1.21, "600 K": 1.35}, "vibrational_entropy_at_300_k_j_per_k_and_mole_of_atoms": 6.6, "zero_point_energy_mev_per_atom": 174.0}, "vibrations": {"method": "Our sums over the same harmonic r²SCAN+rVV10 modes and Allen–Feldman diffusivities of our DFT code, with the cells pooled. A participation ratio is 1 where all atoms share a mode's energy equally.", "known_error": "They weren't checked against measurements. In four cells of various glasses, VASP's wavenumbers agreed within about 5 cm⁻¹ (root mean square). So small a cell describes the lowest band poorly, and overstates a localised mode's participation ratio.", "columns": ["per cent of the modes", "their mean diffusivity in mm²/s", "per cent of the conductivity at 300 K", "their mean participation ratio at Γ", "per cent of the infrared intensity at Γ, by the Born charges of cell 5"], "by_wavenumber_per_cm": {"0 to 200": [4.4, 1.471, 25.0, 0.36, 0.4], "200 to 400": [15.2, 0.792, 40.2, 0.37, 3.4], "400 to 600": [14.9, 0.566, 21.6, 0.39, 9.4], "600 to 800": [15.0, 0.351, 9.1, 0.35, 14.7], "800 to 1000": [14.6, 0.196, 3.0, 0.21, 46.8], "1000 to 1200": [12.1, 0.121, 0.9, 0.16, 12.1], "1200 to 1400": [10.1, 0.075, 0.2, 0.13, 7.5], "1400 to 1600": [5.2, 0.038, 0.0, 0.09, 2.9], "1600 to 1800": [1.7, 0.013, 0.0, 0.04, 0.8], "2200 to 2400": [0.3, 0.0, 0.0, 0.01, 0.5], "2800 to 3000": [1.4, 0.001, 0.0, 0.01, 0.3], "3000 to 3200": [3.6, 0.001, 0.0, 0.01, 0.9], "3200 to 3400": [1.1, 0.0, 0.0, 0.01, 0.2], "3400 to 3600": [0.2, 0.0, 0.0, 0.01, 0.0]}}, "notes_on_the_results": {"caution": ["Some or all of this glass's cells have partly unmixed, into domains about as wide as a cell. So the values can depend on the cell's size, and needn't be a uniform glass's."]}, "run_times": ["r²SCAN+rVV10 relaxation, perturbation theory and Allen–Feldman sums in our DFT code, 5 runs (114 to 116 atoms): 464 to 507 s each on 16 vCPUs (AMD EPYC).", "r²SCAN+rVV10 relaxation, perturbation theory with a field and Allen–Feldman sums in our DFT code (115 atoms): 553 s on 16 vCPUs (AMD EPYC)."]}